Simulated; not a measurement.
{"formula": "InAlS2", "space_group": "C2/c", "property": "spin–orbit splittings at the band edges", "method": {"name": "r²SCAN with spin–orbit coupling", "program": "dft", "known_error": "In our tests on 11 semiconductors with no atom heavier than tellurium, r²SCAN's split-off energies were typically 5% under the measured ones (in Carrier and Wei, arXiv:cond-mat/0403409), while its gaps are usually too narrow, and its spin splittings have had only one test against measurement (Sakano et al., arXiv:1205.3005)."}, "notes": ["The bands, and so the gap, were made self-consistent with spin–orbit coupling, with no atom moved.", "The crystal has an inversion, which with time reversal keeps every level twofold, so no band's spins are split.", "Coordinates of k are in the reciprocal axes of the conventional cell."], "caution": "The crystal's structure or ground state is in some doubt; see the notes after the results.", "structure": {"cell": {"a": 9.876, "b": 8.133, "c": 5.87, "beta": 126.24}, "sites": [["In", "4e", 0, 0.0687, 0.25], ["Al", "4e", 0, 0.5109, 0.25], ["S", "8f", 0.1513, 0.3492, 0.64]], "relaxed_in": "r²SCAN+rVV10", "starting_structure": "a calculated one from the Alexandria database"}, "values": {"r²SCAN_gap_without_the_coupling_eV": 0.69, "r²SCAN_gap_with_the_coupling_eV": 0.67, "valence_top_at": "near k = (0.37, 0, −0.35)", "conduction_bottom_at": "zone-boundary point k = (0, 1, 0)", "valence_spin_splitting_meV": 0, "valence_spin_splitting_coefficient_α_eV_Å": 0, "conduction_spin_splitting_meV": 0, "conduction_spin_splitting_coefficient_α_eV_Å": 0}, "ground_state": {"method": "r²SCAN+rVV10", "program": "dft", "energy_above_hull_meV_per_atom": 62, "magnetic_order": "none"}, "notes_on_the_results": {"notes": ["Without the coupling, neither edge is a threefold level that lies clear of the other bands, so no split-off energy is given.", "The remaining notes are on the crystal's structure and ground state.", "The crystal's relaxation began in space group P-1 with 8 atoms in the primitive cell, and ended within 0.03 Å of the higher symmetry of space group C2/c.", "The crystal lies 62 meV per atom above another structure of this formula, one from OQMD in space group I4/mcm.", "At its size, the gap in r²SCAN+rVV10 is typically 20 to 40% too narrow, by our tests, and can be under half the real one."]}, "run_times": {"this_property": ["r²SCAN single point (8 atoms, 4×4×4 k-mesh): 7 s on 4 vCPUs (Intel Xeon).", "r²SCAN single point (8 atoms, 252 k-points): 7 s on 16 vCPUs (AMD EPYC).", "r²SCAN single point with band energies, 2 runs (8 atoms, 150 k-points): 7 s (bands at 83 k-points) and 10 s (bands at 422 k-points) on 16 vCPUs (AMD EPYC).", "r²SCAN single point with band energies (8 atoms, 150 k-points, bands at 30 k-points): 11 s on 4 vCPUs (AMD EPYC).", "r²SCAN+SOC single point with band energies (8 atoms, 120 k-points, with a search for the band edges over many further k-points): 12 s on 16 vCPUs (AMD EPYC).", "Together these used 11 vCPU-minutes."]}}